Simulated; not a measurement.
{"formula": "BaSrAg2", "space_group": "Fm-3m", "property": "Bader charges", "method": {"name": "r²SCAN, with Bader's analysis of the density", "program": "our DFT code", "known_error": "In our tests on over 100 crystals, our DFT code's and VASP's mean charges of an element differed by 0.01 e in the median, and by about 0.3 e at most, in perchlorates, where our DFT code's match a calculation with all the electrons."}, "notes": ["A Bader charge is not an oxidation state: in a salt it's usually smaller, and in an alloy it also counts how the atoms share the space.", "Our own script averages the atoms' charges, and gives any maximum of the density on a bond between two like atoms of a non-metal or metalloid to those atoms.", "Electrons between the atoms, as in an electride, count as an atom's unless the density has a maximum there."], "values": {"mean_charges_e": {"Ba": 1.11, "Sr": 1.29, "Ag": -1.2}, "mean_basin_volumes_Å3": {"Ba": 29.3, "Sr": 22.6, "Ag": 37.9}}, "structure": {"cell": {"a": 7.994}, "sites": [["Ba", "4a", 0, 0, 0], ["Sr", "4b", 0.5, 0.5, 0.5], ["Ag", "8c", 0.25, 0.25, 0.25]], "relaxed_in": "r²SCAN", "starting_structure": "a calculated one from the Alexandria database"}, "ground_state": {"method": "r²SCAN", "program": "our DFT code", "energy_above_hull_meV_per_atom": 54, "magnetic_order": "none"}, "notes_on_the_results": {"notes": ["The remaining notes are on the crystal's structure and ground state.", "Another structure of this formula, one from Alexandria in space group Amm2, lies 45 meV per atom below the crystal."]}, "run_times": {"this_property": ["Our DFT code, r²SCAN single point with Bader charges (4 atoms, 12×12×12 k-mesh): 15 s on 4 vCPUs (Intel Xeon)."]}}